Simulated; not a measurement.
{"formula": "BaSO4", "space_group": "Pnma", "property": "electronic permittivity and Born charges", "method": {"name": "HSE06 perturbation theory, with the ions held, on the structure from r²SCAN", "program": "dft", "known_error": "In our tests of HSE06 on 19 crystals without moments, the electronic permittivity was typically 2% from the measured one, and at worst 35% too low."}, "notes": ["The indices and the reflectance, at normal incidence, hold well below the gap and above the vibrations, and the polarisability is by Clausius and Mossotti's relation. A single permittivity is a mean over directions, and the single index and the reflectance follow from the mean electronic permittivity. The principal indices are listed lowest first, and the birefringence is their spread.", "Tensors have x along a and y in the plane of a and b, and a Born tensor is that of the atom at its site's listed position, with a row for each direction of the field. An element's sites are numbered in the structure's order.", "The structure's stability wasn't tested in HSE06.", "The remaining notes are on the crystal's structure and ground state.", "The gap in r²SCAN is typically 20 to 30% too narrow, by our tests."], "caution": "The crystal's structure or ground state is in some doubt; see the notes after the results.", "structure": {"cell": {"a": 8.905, "b": 5.454, "c": 7.177}, "sites": [["Ba", "4c", 0.1845, 0.25, 0.1577], ["S", "4c", 0.0635, 0.25, 0.6906], ["O", "4c", 0.1851, 0.25, 0.5502], ["O", "4c", 0.4135, 0.25, 0.8942], ["O", "8d", 0.0807, 0.0291, 0.8115]], "relaxed_in": "r²SCAN", "starting_structure": "a calculated one from the Materials Project"}, "values": {"electronic_permittivity": 2.65, "refractive_index": 1.63, "principal_refractive_indices": [1.624, 1.626, 1.638], "birefringence": 0.014, "reflectance_below_the_gap": 0.057, "electronic_polarisability_Å3_per_formula_unit": 7.39, "electronic_permittivity_tensor": [[2.68, 0, 0], [0, 2.64, 0], [0, 0, 2.64]], "born_charges_e": [{"site": "Ba", "mean": 2.77, "tensor": [[2.87, 0, -0.18], [0, 2.67, 0], [-0.13, 0, 2.77]]}, {"site": "S", "mean": 3.5, "tensor": [[3.51, 0, 0.15], [0, 3.57, 0], [-0.03, 0, 3.43]]}, {"site": "O1", "mean": -1.54, "tensor": [[-1.6, 0, 0.54], [0, -1.23, 0], [0.6, 0, -1.8]]}, {"site": "O2", "mean": -1.5, "tensor": [[-2.15, 0, 0.58], [0, -1.06, 0], [0.57, 0, -1.28]]}, {"site": "O3", "mean": -1.62, "tensor": [[-1.32, 0.06, -0.09], [0.05, -1.98, 0.47], [-0.03, 0.46, -1.56]]}]}, "measured": ["The measured refractive index is 1.648, for visible light polarised along a (assessed by Fleischer et al., U.S. Geological Survey Bulletin 1627, 1984). In this crystal's measurements the axes have been renamed where needed, so that they should be the calculated cell's. The papers may name them otherwise.", "The measured refractive index is 1.637, for visible light polarised along b (assessed by Fleischer et al., U.S. Geological Survey Bulletin 1627, 1984). In this crystal's measurements the axes have been renamed where needed, so that they should be the calculated cell's. The papers may name them otherwise.", "The measured refractive index is 1.636, for visible light polarised along c (assessed by Fleischer et al., U.S. Geological Survey Bulletin 1627, 1984). In this crystal's measurements the axes have been renamed where needed, so that they should be the calculated cell's. The papers may name them otherwise.", "An index that is measured with visible or near-infrared light lies above its long-wavelength limit, and the more so the nearer the light is to the gap.", "Measured: refractive index 1.64 (pigment).", "Measured: refractive index 1.636 (barite, at 589 nm, single value).", "Measured: refractive index 1.637 (barite, at 589 nm, mean index).", "Measured: size of the birefringence 0.012 (barytes, at 589 nm, gamma minus alpha)."], "ground_state": {"method": "r²SCAN", "program": "dft", "energy_above_hull_meV_per_atom": 0, "magnetic_order": "none"}, "notes_on_the_results": {"notes": ["The remaining notes are on the crystal's structure and ground state.", "The crystal's relaxation began in space group P2_12_12_1 with 24 atoms in the primitive cell, and ended within 0.03 Å of the higher symmetry of space group Pnma.", "Learned potentials relaxed some other structures of this formula and put them higher, and DFT didn't calculate them, so one may still be lower."]}, "run_times": {"this_property": ["HSE06 single point (24 atoms, 8 k-points): 24 s on 16 vCPUs (AMD EPYC).", "HSE06 DFPT permittivity and Born charges with their ground state (24 atoms, 8 k-points): 4.2 min on 16 vCPUs (AMD EPYC).", "Together these used 74 vCPU-minutes."]}}